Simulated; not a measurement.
{"formula": "Rb2TiCl4F2", "space_group": "C2/m", "property": "effective masses", "method": {"name": "r²SCAN+rVV10 without spin–orbit coupling or phonons, as the bare bands' conductivity masses, averaged over each edge's carriers at 300 K", "program": "The DFT code and BoltzTraP2 26.3.1"}, "notes": ["A carrier's mass is the harmonic mean over directions.", "The distance to the next band is the least at one k-point, among the states within 0.1 eV of the edge.", "Coordinates of k are in the reciprocal axes of the conventional cell.", "The remaining notes are on the crystal's structure and ground state.", "The gap of a halide in r²SCAN+rVV10 is typically 25 to 35% too narrow, by our tests."], "caution": "Some of these results are doubtful; see the notes after them.", "values": {"electron_mass_mₑ": 4.0, "electron_masses_by_direction_mₑ": {"along b": 2.7, "at 2° from the normal to the ab plane": 2.8, "at 2° from a": 42}, "electron_density_of_states_mass_mₑ": 5.0, "effective_density_of_conduction_states_at_300_K_per_cm3": 2.8e+20, "conduction_bottom_at": "zone-boundary point k = (1, 0, −0.5)", "distance_to_the_next_conduction_band_eV": 0.56, "hole_mass_mₑ": 1.8, "hole_masses_by_direction_mₑ": {"at 2° from the normal to the ab plane": 1.2, "along b": 1.3, "at 2° from a": 20}, "hole_density_of_states_mass_mₑ": 2.6, "effective_density_of_valence_states_at_300_K_per_cm3": 1.1e+20, "valence_top_at": "Γ", "distance_to_the_next_valence_band_eV": 0.3}, "structure": {"cell": {"a": 9.174, "b": 9.836, "c": 6.676, "beta": 132.98}, "sites": [["Rb", "4g", 0, 0.2153, 0], ["Ti", "2c", 0, 0, 0.5], ["Cl", "4h", 0, 0.2413, 0.5], ["Cl", "4i", 0.2847, 0, 0.9747], ["F", "4i", 0.1535, 0, 0.4156]], "relaxed_in": "r²SCAN+rVV10", "starting_structure": "a calculated one, made by putting other elements into a structure from the Materials Project or the Crystallography Open Database and relaxing it with the learned potential PET-OMat"}, "ground_state": {"method": "r²SCAN+rVV10", "program": "dft", "energy_above_hull_meV_per_atom": 19, "magnetic_order": "none"}, "notes_on_the_results": {"on_the_method": {"known_error": "We have no test on bands as narrow as its electrons', whose masses depend strongly on the functional, and whose real carriers often hop as small polarons, while in our tests the holes' masses of nine semiconductors were 13% off HSE06's."}}, "run_times": {"this_property": ["r²SCAN+rVV10 single point with band energies, 5 runs (9 atoms, 48 k-points): from 6 s (bands at 68 k-points) to 21 s (bands at 320 k-points) on 16 vCPUs (Intel Xeon), summing to 70 s.", "BoltzTraP2, band interpolation and Boltzmann transport (9 atoms, 4 bands, 551 irreducible k-points): 6 s on 4 vCPUs (Intel Xeon).", "Together these used 19 vCPU-minutes."]}}